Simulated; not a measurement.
{"material": "Cr₃Ge on InAs(110)", "family": "metallic compounds on III–V and II–VI semiconductors", "design": {"semiconductor": "InAs", "face": "(110)", "contact": "Cr3Ge"}, "name": "Cr₃Ge on InAs(110)", "semiconductor": "InAs", "semiconductor_face": "(110)", "contact": "Cr3Ge", "contact_structure": "A15", "contact_space_group": "Pm-3n", "spin": "none, so any magnetic order is left out", "terminating_element": null, "segregated_element": null, "method": "Periodic cells of alternating semiconductor and contact, each with two interfaces and its own orientation of the contact, which takes the strain. The learned potential PET-MAD chose each cell's endings and arrangement. Our DFT code then relaxed all but the semiconductor's middle in r²SCAN (PAW, 480 eV). A barrier joins r²SCAN's Fermi level to the bulk's HSE06 band edges through the electrostatic potential in that middle, with spin–orbit coupling in the valence edge. It and the interface energy are means of the cell's two interfaces. The interface energy is against the bulk semiconductor and the strained contact, whose strain energy is the learned potential's, at the chemical potentials given, which are in the middle of any range that is left free, and against the pure element for any added atoms. That with no reservoir has each cell at the potentials that favour it least, of those that the two crystals allow. A relaxation has settled once its forces are under 0.12 eV/Å and the next step promises under 0.03 eV, or once they are under 0.35 eV/Å and two steps have gained under 0.03 eV.", "check_against_measurements": {"summary": "This method failed its comparison with measurements on such contacts. Against 47 published barriers of cleanly laid contacts on III–V crystals, nearly all pure metals and two on an antimony-covered face, it was 0.30 eV off (root mean square), and 0.19 eV too low on average. The difference between two contacts on one crystal was 0.22 eV off, which is worse than the 0.17 eV of predicting none, though the difference between two semiconductors under one metal did beat that. These compounds, the ordered alloys and interface energies are unchecked. So these values are this method's, and aren't known to be a real contact's.", "properties": {}}, "notes": ["arsenic's chemical potential is against its layers as r²SCAN relaxed them, which lie much further apart than in grey arsenic", "every interface is clean and at 0 K; the search lets the outer 3 to 4 Å of each crystal mix, which for a reactive metal can take up most or all of the contact, as that may be only 11 Å thick", "the search is short and can miss the lowest arrangement, and the barriers have no image lowering or band bending", "the k-mesh is shifted to leave out the zone's centre, so states at a band's very edge aren't sampled; a negative barrier means that the Fermi level lies in the band, and its size is rough", "VASP supplied the band edges' small steps from the k-mesh to the true extrema, and the spin–orbit shift"], "caution": "Some of these results are doubtful; see the notes after them.", "electron_barrier_eV": -0.3, "hole_barrier_eV": 0.55, "hse06_band_gap_eV": 0.25, "interface_energy_J_per_m2": 1.47, "interface_energy_with_no_reservoir_J_per_m2": 1.61, "values_are": "means over the cells", "cells_without_a_result": 0, "barrier_standard_error_eV": 0.18, "barrier_standard_error_is": "from these cells' scatter", "chemical_potentials_against_the_elements_eV": {"In": -0.39, "As": -0.39, "Cr": -0.07, "Ge": -0.22}, "cells": [{"contact_face": "(100)", "contact_strains_percent": [0.8, -5.0], "area_angstrom2": 79.1, "formula": "As35Cr80Ge28In36", "electron_barrier_eV": -0.12, "hole_barrier_eV": 0.37, "interface_energy_J_per_m2": 1.77, "k_mesh": [4, 2, 1], "largest_force_eV_per_angstrom": 0.08, "relaxation_settled": true, "thickest_mixed_layer_angstrom": 0.0, "contact_atoms": 108, "contact_atoms_over_3.6_angstrom_from_the_semiconductors": 79, "structure_from_the_learned_potential": {"lattice_angstrom": [[0.0, 6.108, 0.0], [-12.957, 0.0, 0.0], [-1.21, 0.097, 41.843]], "species": ["Ge", "Ge", "Cr", "Cr", "Cr", "Cr", "Ge", "Cr", "Cr", "Cr", "Ge", "Cr", "Cr", "Cr", "Cr", "Cr", "Cr", "Cr", "Cr", "Cr", "Cr", "Cr", "Ge", "Cr", "Cr", "Ge", "Ge", "Ge", "As", "As", "As", "In", "In", "In", "In", "As", "As", "As", "In", "In", "As", "In", "As", "In", "In", "As", "In", "As", "In", "As", "In", "As", "In", "As", "In", "As", "In", "As", "In", "As", "In", "As", "In", "As", "In", "As", "In", "As", "In", "As", "In", "As", "In", "As", "In", "As", "In", "As", "In", "As", "In", "As", "As", "In", "In", "As", "In", "As", "In", "As", "In", "As", "As", "In", "In", "In", "In", "As", "As", "Ge", "Ge", "Ge", "Ge", "Cr", "Cr", "Cr", "Cr", "Cr", "Cr", "Cr", "Cr", "Cr", "Cr", "Cr", "Cr", "Cr", "Cr", "Cr", "Cr", "Cr", "Cr", "Cr", "Ge", "Cr", "Ge", "Ge", "Ge", "Cr", "Cr", "Cr", "Cr", "Cr", "Cr", "Cr", "Cr", "Cr", "Cr", "Cr", "Cr", "Ge", "Ge", "Ge", "Ge", "Cr", "Cr", "Cr", "Cr", "Cr", "Cr", "Cr", "Cr", "Ge", "Ge", "Ge", "Ge", "Cr", "Cr", "Cr", "Cr", "Cr", "Cr", "Cr", "Cr", "Cr", "Cr", "Cr", "Cr", "Cr", "Cr", "Cr", "Cr", "Ge", "Ge", "Ge", "Ge", "Cr", "Cr", "Cr", "Cr"], "cartesian_positions_angstrom": [[-4.054, 5.04, -16.502], [-7.291, 1.977, -16.436], [-9.716, 2.74, -16.372], [-6.49, 5.766, -16.387], [-8.078, 4.307, -16.372], [-1.62, 4.316, -16.358], [-0.799, 2.002, -16.346], [-3.253, 2.717, -16.373], [-4.844, 1.256, -16.38], [-11.346, 1.258, -16.341], [-10.555, 5.048, -16.331], [-0.014, 5.788, -16.287], [-5.662, 3.498, -15.189], [-2.467, 0.492, -15.147], [-8.856, 0.423, -15.122], [-12.19, 3.528, -15.058], [-4.872, 5.813, -14.349], [-3.237, 4.286, -14.337], [-9.6, 4.266, -14.206], [-6.416, 1.198, -14.237], [-8.079, 2.734, -14.224], [-1.759, 2.753, -14.182], [-10.464, 1.946, -14.07], [-0.007, 1.23, -14.071], [-11.38, 5.812, -14.04], [-7.2, 4.988, -13.957], [-0.891, 5.053, -13.93], [-4.12, 2.03, -13.923], [-11.46, 3.796, -12.646], [-7.355, 1.829, -12.094], [-1.622, 1.664, -11.985], [-3.45, 5.739, -11.974], [-9.196, 5.985, -11.927], [-12.081, 0.659, -11.357], [-6.558, 3.076, -9.832], [-4.277, 4.514, -9.77], [-8.77, 4.528, -9.721], [-12.883, 4.74, -9.676], [-2.01, 3.117, -9.702], [-10.924, 2.944, -9.69], [-6.48, 1.538, -7.646], [-4.322, 6.094, -7.594], [-2.158, 1.536, -7.583], [-8.637, 6.085, -7.568], [-0.007, 6.134, -7.476], [-10.787, 1.493, -7.485], [-10.797, 3.054, -5.399], [0.0, 4.581, -5.399], [-6.478, 3.054, -5.399], [-8.638, 4.581, -5.399], [-2.16, 3.054, -5.399], [-4.319, 4.581, -5.399], [-8.638, 0.0, -3.239], [-10.797, 1.527, -3.239], [-4.319, 0.0, -3.239], [-6.478, 1.527, -3.239], [0.0, 0.0, -3.239], [-2.16, 1.527, -3.239], [-6.478, 3.054, -1.08], [-8.638, 4.581, -1.08], [-2.16, 3.054, -1.08], [-4.319, 4.581, -1.08], [-10.797, 3.054, -1.08], [0.0, 4.581, -1.08], [-4.319, 0.0, 1.08], [-6.478, 1.527, 1.08], [0.0, 0.0, 1.08], [-2.16, 1.527, 1.08], [-8.638, 0.0, 1.08], [-10.797, 1.527, 1.08], [-2.16, 3.054, 3.239], [-4.319, 4.581, 3.239], [-10.797, 3.054, 3.239], [0.0, 4.581, 3.239], [-6.478, 3.054, 3.239], [-8.638, 4.581, 3.239], [0.0, 0.0, 5.399], [-2.16, 1.527, 5.399], [-8.638, 0.0, 5.399], [-10.797, 1.527, 5.399], [-4.319, 0.0, 5.399], [-6.478, 1.527, 5.399], [-8.653, 4.561, 7.488], [-10.793, 3.039, 7.523], [-6.501, 3.056, 7.545], [-12.944, 4.582, 7.583], [-2.167, 3.053, 7.582], [-4.328, 4.594, 7.635], [-12.84, 0.099, 9.67], [-6.657, 1.462, 9.66], [-8.781, 5.948, 9.717], [-2.159, 1.471, 9.75], [-10.714, 1.68, 9.772], [-4.444, 0.021, 9.812], [-9.978, 3.782, 11.373], [-7.153, 2.837, 11.862], [-1.336, 2.738, 11.926], [-12.481, 4.781, 11.958], [-5.372, 4.89, 12.03], [-2.07, 5.176, 13.855], [-11.736, 2.025, 13.839], [-8.523, 5.212, 13.853], [-5.183, 2.046, 13.916], [-10.905, 4.329, 14.052], [-9.313, 2.855, 14.09], [-6.105, 5.895, 14.13], [-12.647, 5.882, 14.124], [-4.388, 4.364, 14.163], [-7.603, 1.343, 14.214], [-2.837, 2.859, 14.272], [-1.177, 1.316, 14.277], [-10.121, 0.575, 15.027], [-6.874, 3.631, 15.038], [-0.414, 3.61, 15.071], [-3.628, 0.542, 15.104], [-9.29, 4.416, 16.236], [-10.949, 2.814, 16.243], [-7.704, 5.879, 16.277], [-2.804, 4.408, 16.306], [-1.217, 5.859, 16.306], [-12.53, 1.357, 16.294], [-6.06, 1.361, 16.301], [-11.718, 5.142, 16.292], [-4.465, 2.82, 16.316], [-5.26, 5.143, 16.344], [-8.519, 2.098, 16.343], [-2.023, 2.078, 16.428], [-6.88, 3.612, 17.382], [-3.647, 0.546, 17.431], [-0.381, 3.624, 17.391], [-10.125, 0.555, 17.388], [-6.088, 5.889, 18.596], [-2.846, 2.837, 18.634], [-12.551, 5.885, 18.594], [-9.327, 2.836, 18.59], [-4.435, 4.392, 18.605], [-1.184, 1.33, 18.632], [-10.92, 4.397, 18.583], [-7.679, 1.337, 18.59], [-5.262, 2.087, 18.601], [-2.011, 5.135, 18.613], [-11.733, 2.091, 18.585], [-8.505, 5.137, 18.569], [-6.886, 3.616, 19.734], [-3.632, 0.561, 19.759], [-0.391, 3.609, 19.762], [-10.122, 0.556, 19.735], [-4.436, 2.829, 20.888], [-1.198, 5.881, 20.906], [-10.924, 2.828, 20.889], [-7.685, 5.883, 20.869], [-5.258, 5.14, 20.876], [-2.009, 2.087, 20.91], [-11.736, 5.14, 20.897], [-8.504, 2.087, 20.873], [-2.83, 4.397, 20.904], [-12.548, 1.344, 20.898], [-9.319, 4.398, 20.875], [-6.08, 1.342, 20.88], [-6.882, 3.611, 22.008], [-3.632, 0.554, 22.027], [-0.396, 3.615, 22.058], [-10.123, 0.562, 22.026], [-6.09, 5.892, 23.138], [-2.833, 2.834, 23.196], [-12.555, 5.884, 23.21], [-9.329, 2.833, 23.163], [-4.424, 4.387, 23.147], [-1.198, 1.344, 23.21], [-10.925, 4.397, 23.201], [-7.682, 1.338, 23.155], [-5.255, 2.083, 23.165], [-2.011, 5.15, 23.212], [-11.737, 2.082, 23.198], [-8.504, 5.14, 23.162], [-6.891, 3.602, 24.334], [-3.621, 0.578, 24.39], [-0.397, 3.612, 24.391], [-10.13, 0.542, 24.388]]}, "structure_relaxed_in_r2scan": {"lattice_angstrom": [[0.0, 6.108, 0.0], [-12.957, 0.0, 0.0], [-1.225, 0.051, 41.935]], "species": ["Ge", "Ge", "Cr", "Cr", "Cr", "Cr", "Ge", "Cr", "Cr", "Cr", "Ge", "Cr", "Cr", "Cr", "Cr", "Cr", "Cr", "Cr", "Cr", "Cr", "Cr", "Cr", "Ge", "Cr", "Cr", "Ge", "Ge", "Ge", "As", "As", "As", "In", "In", "In", "In", "As", "As", "As", "In", "In", "As", "In", "As", "In", "In", "As", "In", "As", "In", "As", "In", "As", "In", "As", "In", "As", "In", "As", "In", "As", "In", "As", "In", "As", "In", "As", "In", "As", "In", "As", "In", "As", "In", "As", "In", "As", "In", "As", "In", "As", "In", "As", "As", "In", "In", "As", "In", "As", "In", "As", "In", "As", "As", "In", "In", "In", "In", "As", "As", "Ge", "Ge", "Ge", "Ge", "Cr", "Cr", "Cr", "Cr", "Cr", "Cr", "Cr", "Cr", "Cr", "Cr", "Cr", "Cr", "Cr", "Cr", "Cr", "Cr", "Cr", "Cr", "Cr", "Ge", "Cr", "Ge", "Ge", "Ge", "Cr", "Cr", "Cr", "Cr", "Cr", "Cr", "Cr", "Cr", "Cr", "Cr", "Cr", "Cr", "Ge", "Ge", "Ge", "Ge", "Cr", "Cr", "Cr", "Cr", "Cr", "Cr", "Cr", "Cr", "Ge", "Ge", "Ge", "Ge", "Cr", "Cr", "Cr", "Cr", "Cr", "Cr", "Cr", "Cr", "Cr", "Cr", "Cr", "Cr", "Cr", "Cr", "Cr", "Cr", "Ge", "Ge", "Ge", "Ge", "Cr", "Cr", "Cr", "Cr"], "cartesian_positions_angstrom": [[-4.026, 5.099, -16.544], [-7.247, 2.049, -16.429], [-9.68, 2.817, -16.418], [-6.456, 5.851, -16.452], [-8.051, 4.356, -16.431], [-1.591, 4.357, -16.44], [-0.778, 2.057, -16.359], [-3.214, 2.804, -16.45], [-4.82, 1.303, -16.476], [-11.309, 1.311, -16.391], [-10.522, 5.114, -16.353], [0.021, 5.87, -16.38], [-5.632, 3.578, -15.219], [-2.443, 0.554, -15.245], [-8.819, 0.485, -15.214], [-12.162, 3.589, -15.148], [-4.85, 5.864, -14.378], [-3.189, 4.375, -14.342], [-9.562, 4.282, -14.225], [-6.326, 1.205, -14.229], [-8.056, 2.801, -14.21], [-1.775, 2.877, -14.18], [-10.413, 1.972, -14.12], [0.028, 1.38, -14.015], [-11.374, 5.868, -14.015], [-7.195, 5.054, -14.015], [-0.843, 5.178, -14.065], [-4.07, 2.086, -14.049], [-11.476, 3.751, -12.716], [-7.398, 1.766, -12.092], [-1.656, 1.665, -11.969], [-3.521, 5.766, -11.983], [-9.192, 5.939, -11.875], [-12.126, 0.639, -11.336], [-6.581, 3.054, -9.883], [-4.328, 4.55, -9.784], [-8.819, 4.475, -9.688], [-12.885, 4.709, -9.71], [-2.052, 3.146, -9.732], [-10.953, 2.851, -9.725], [-6.492, 1.546, -7.652], [-4.327, 6.106, -7.591], [-2.163, 1.549, -7.598], [-8.647, 6.081, -7.575], [-0.011, 6.115, -7.51], [-10.797, 1.484, -7.466], [-10.797, 3.054, -5.399], [0.0, 4.581, -5.399], [-6.478, 3.054, -5.399], [-8.638, 4.581, -5.399], [-2.16, 3.054, -5.399], [-4.319, 4.581, -5.399], [-8.638, 0.0, -3.239], [-10.797, 1.527, -3.239], [-4.319, 0.0, -3.239], [-6.478, 1.527, -3.239], [0.0, 0.0, -3.239], [-2.16, 1.527, -3.239], [-6.478, 3.054, -1.08], [-8.638, 4.581, -1.08], [-2.16, 3.054, -1.08], [-4.319, 4.581, -1.08], [-10.797, 3.054, -1.08], [0.0, 4.581, -1.08], [-4.319, 0.0, 1.08], [-6.478, 1.527, 1.08], [0.0, 0.0, 1.08], [-2.16, 1.527, 1.08], [-8.638, 0.0, 1.08], [-10.797, 1.527, 1.08], [-2.16, 3.054, 3.239], [-4.319, 4.581, 3.239], [-10.797, 3.054, 3.239], [0.0, 4.581, 3.239], [-6.478, 3.054, 3.239], [-8.638, 4.581, 3.239], [0.0, 0.0, 5.399], [-2.16, 1.527, 5.399], [-8.638, 0.0, 5.399], [-10.797, 1.527, 5.399], [-4.319, 0.0, 5.399], [-6.478, 1.527, 5.399], [-8.66, 4.554, 7.475], [-10.794, 3.03, 7.542], [-6.512, 3.05, 7.552], [-12.949, 4.592, 7.591], [-2.171, 3.06, 7.578], [-4.34, 4.594, 7.631], [-12.859, 0.121, 9.698], [-6.671, 1.405, 9.62], [-8.8, 5.896, 9.743], [-2.195, 1.486, 9.745], [-10.709, 1.664, 9.787], [-4.447, -0.021, 9.861], [-10.003, 3.766, 11.362], [-7.177, 2.764, 11.82], [-1.399, 2.741, 11.921], [-12.487, 4.733, 11.916], [-5.434, 4.817, 12.009], [-2.026, 5.172, 13.949], [-11.723, 2.076, 13.931], [-8.514, 5.202, 13.901], [-5.19, 2.067, 13.96], [-10.865, 4.352, 14.051], [-9.322, 2.873, 14.084], [-6.161, 5.932, 14.086], [-12.673, 5.939, 14.101], [-4.308, 4.332, 14.116], [-7.592, 1.342, 14.184], [-2.847, 2.862, 14.272], [-1.14, 1.339, 14.263], [-10.102, 0.587, 15.039], [-6.866, 3.64, 15.087], [-0.389, 3.624, 15.143], [-3.602, 0.575, 15.106], [-9.292, 4.413, 16.29], [-10.923, 2.864, 16.302], [-7.681, 5.907, 16.306], [-2.796, 4.409, 16.37], [-1.192, 5.903, 16.356], [-12.519, 1.36, 16.352], [-6.043, 1.358, 16.344], [-11.713, 5.171, 16.287], [-4.447, 2.856, 16.352], [-5.238, 5.161, 16.289], [-8.497, 2.108, 16.342], [-2.005, 2.098, 16.44], [-6.86, 3.641, 17.38], [-3.642, 0.56, 17.425], [-0.359, 3.646, 17.421], [-10.113, 0.574, 17.386], [-6.056, 5.908, 18.603], [-2.816, 2.864, 18.657], [-12.522, 5.906, 18.625], [-9.295, 2.859, 18.614], [-4.441, 4.409, 18.615], [-1.182, 1.349, 18.664], [-10.916, 4.408, 18.608], [-7.674, 1.355, 18.61], [-5.247, 2.106, 18.63], [-1.999, 5.161, 18.644], [-11.714, 2.104, 18.63], [-8.489, 5.161, 18.602], [-6.872, 3.632, 19.766], [-3.62, 0.581, 19.793], [-0.378, 3.63, 19.795], [-10.106, 0.572, 19.776], [-4.43, 2.858, 20.912], [-1.185, 5.908, 20.938], [-10.913, 2.854, 20.929], [-7.677, 5.909, 20.902], [-5.246, 5.158, 20.9], [-1.997, 2.106, 20.942], [-11.72, 5.154, 20.934], [-8.489, 2.101, 20.905], [-2.81, 4.408, 20.928], [-12.528, 1.35, 20.937], [-9.299, 4.404, 20.91], [-6.06, 1.35, 20.906], [-6.871, 3.631, 22.033], [-3.619, 0.572, 22.056], [-0.382, 3.63, 22.084], [-10.106, 0.579, 22.056], [-6.06, 5.919, 23.175], [-2.802, 2.848, 23.232], [-12.523, 5.907, 23.252], [-9.299, 2.855, 23.213], [-4.423, 4.406, 23.177], [-1.195, 1.352, 23.249], [-10.918, 4.413, 23.252], [-7.687, 1.353, 23.201], [-5.243, 2.109, 23.191], [-1.995, 5.158, 23.234], [-11.723, 2.102, 23.238], [-8.489, 5.158, 23.198], [-6.881, 3.618, 24.394], [-3.606, 0.598, 24.423], [-0.386, 3.63, 24.456], [-10.108, 0.565, 24.451]]}}, {"contact_face": "(110)", "contact_strains_percent": [-5.0, -5.0], "area_angstrom2": 52.8, "formula": "As25Cr48Ge17In22", "electron_barrier_eV": -0.48, "hole_barrier_eV": 0.73, "interface_energy_J_per_m2": 1.16, "k_mesh": [4, 4, 1], "largest_force_eV_per_angstrom": 0.1, "relaxation_settled": true, "thickest_mixed_layer_angstrom": 0.1, "contact_atoms": 65, "contact_atoms_over_3.6_angstrom_from_the_semiconductors": 45, "structure_from_the_learned_potential": {"lattice_angstrom": [[4.319, 6.108, 0.0], [-4.319, 6.108, 0.0], [-2.169, 3.072, 39.87]], "species": ["Cr", "Cr", "Cr", "Cr", "Cr", "Cr", "Cr", "Cr", "Cr", "Cr", "Cr", "Cr", "Ge", "As", "Ge", "Ge", "As", "As", "In", "In", "In", "In", "As", "As", "As", "As", "In", "In", "In", "As", "In", "As", "In", "As", "In", "As", "In", "As", "In", "As", "In", "As", "In", "As", "In", "As", "In", "As", "In", "As", "In", "As", "As", "In", "As", "In", "In", "In", "As", "As", "Ge", "As", "As", "Ge", "Cr", "Cr", "Cr", "Cr", "Cr", "Cr", "Cr", "Cr", "Cr", "Cr", "Cr", "Cr", "Ge", "Ge", "Ge", "Ge", "Cr", "Cr", "Cr", "Cr", "Cr", "Cr", "Cr", "Cr", "Cr", "Cr", "Cr", "Cr", "Ge", "Ge", "Ge", "Ge", "Cr", "Cr", "Cr", "Cr", "Cr", "Cr", "Cr", "Cr", "Cr", "Cr", "Cr", "Cr", "Ge", "Ge", "Ge", "Ge"], "cartesian_positions_angstrom": [[0.007, 4.484, -16.796], [-2.151, 9.115, -16.785], [2.163, 9.115, -16.785], [0.007, 10.593, -16.766], [-3.217, 6.818, -16.031], [3.232, 6.817, -16.03], [-1.094, 6.808, -16.017], [1.109, 6.808, -16.018], [2.153, 4.498, -15.237], [-2.134, 4.499, -15.236], [0.007, 9.011, -15.234], [0.008, 2.902, -15.233], [0.008, 11.386, -14.302], [0.009, 5.264, -14.302], [-2.154, 8.305, -14.239], [2.168, 8.305, -14.24], [2.189, 7.603, -11.859], [-2.167, 7.604, -11.858], [0.01, 12.179, -11.777], [0.009, 6.155, -11.735], [-2.154, 3.069, -9.721], [2.166, 3.07, -9.721], [0.006, 4.558, -9.683], [0.007, 10.664, -9.666], [2.163, 7.64, -7.575], [-2.156, 7.64, -7.575], [0.003, 6.122, -7.53], [4.322, 6.126, -7.525], [-2.16, 9.162, -5.399], [0.0, 10.689, -5.399], [-2.16, 3.054, -5.399], [0.0, 4.581, -5.399], [-4.319, 6.108, -3.239], [-2.16, 7.635, -3.239], [0.0, 6.108, -3.239], [2.16, 7.635, -3.239], [2.16, 3.054, -1.08], [0.0, 10.689, -1.08], [-2.16, 3.054, -1.08], [0.0, 4.581, -1.08], [-4.319, 6.108, 1.08], [-2.16, 7.635, 1.08], [0.0, 6.108, 1.08], [2.16, 7.635, 1.08], [-2.16, 9.162, 3.239], [0.0, 10.689, 3.239], [-2.16, 3.054, 3.239], [0.0, 4.581, 3.239], [-4.319, 6.108, 5.399], [-2.16, 7.635, 5.399], [0.0, 6.108, 5.399], [2.16, 7.635, 5.399], [-0.004, 4.542, 7.532], [2.152, 9.167, 7.544], [-0.006, 10.658, 7.546], [-2.164, 9.16, 7.556], [0.001, 0.046, 9.589], [-0.006, 6.059, 9.638], [2.136, 7.588, 9.679], [-2.14, 7.6, 9.71], [-2.164, 8.312, 12.091], [2.15, 8.327, 12.126], [-0.008, 11.397, 12.155], [-0.001, 5.306, 12.166], [-0.014, 2.929, 13.082], [-0.001, 9.038, 13.085], [-2.181, 4.528, 13.091], [2.172, 4.498, 13.09], [3.222, 6.826, 13.866], [-3.224, 6.819, 13.874], [1.081, 6.837, 13.882], [-1.1, 6.832, 13.889], [-0.004, 4.508, 14.624], [-2.166, 9.131, 14.64], [-0.005, 10.616, 14.651], [2.157, 9.137, 14.667], [2.152, 5.292, 15.536], [-2.162, 5.29, 15.545], [-0.004, 2.238, 15.54], [-0.004, 8.35, 15.549], [2.157, 7.578, 16.399], [-2.165, 7.58, 16.4], [-0.006, 12.161, 16.39], [-0.003, 6.053, 16.392], [-1.086, 9.874, 17.199], [-1.084, 3.764, 17.2], [1.076, 9.873, 17.202], [1.075, 3.764, 17.198], [2.157, 6.051, 18.002], [-2.163, 6.054, 18.001], [-0.004, 1.475, 18.002], [-0.003, 7.582, 18.002], [-2.163, 8.346, 18.864], [2.155, 8.345, 18.863], [-0.002, 11.401, 18.861], [-0.004, 5.292, 18.862], [2.157, 4.529, 19.723], [-2.162, 4.527, 19.725], [-0.004, 9.108, 19.726], [-0.003, 2.999, 19.726], [-1.083, 6.818, 20.525], [3.235, 6.817, 20.526], [1.075, 6.817, 20.527], [-3.245, 6.818, 20.526], [-2.162, 9.103, 21.335], [2.157, 9.103, 21.335], [-0.004, 10.633, 21.326], [-0.002, 4.525, 21.327], [-2.163, 5.295, 22.175], [2.156, 5.29, 22.182], [-0.001, 8.344, 22.183], [-0.004, 2.236, 22.183]]}, "structure_relaxed_in_r2scan": {"lattice_angstrom": [[4.319, 6.108, 0.0], [-4.319, 6.108, 0.0], [-2.166, 3.081, 39.974]], "species": ["Cr", "Cr", "Cr", "Cr", "Cr", "Cr", "Cr", "Cr", "Cr", "Cr", "Cr", "Cr", "Ge", "As", "Ge", "Ge", "As", "As", "In", "In", "In", "In", "As", "As", "As", "As", "In", "In", "In", "As", "In", "As", "In", "As", "In", "As", "In", "As", "In", "As", "In", "As", "In", "As", "In", "As", "In", "As", "In", "As", "In", "As", "As", "In", "As", "In", "In", "In", "As", "As", "Ge", "As", "As", "Ge", "Cr", "Cr", "Cr", "Cr", "Cr", "Cr", "Cr", "Cr", "Cr", "Cr", "Cr", "Cr", "Ge", "Ge", "Ge", "Ge", "Cr", "Cr", "Cr", "Cr", "Cr", "Cr", "Cr", "Cr", "Cr", "Cr", "Cr", "Cr", "Ge", "Ge", "Ge", "Ge", "Cr", "Cr", "Cr", "Cr", "Cr", "Cr", "Cr", "Cr", "Cr", "Cr", "Cr", "Cr", "Ge", "Ge", "Ge", "Ge"], "cartesian_positions_angstrom": [[0.003, 4.463, -16.813], [-2.153, 9.12, -16.814], [2.16, 9.12, -16.814], [0.003, 10.578, -16.78], [-3.186, 6.805, -16.032], [3.193, 6.805, -16.031], [-1.13, 6.8, -16.023], [1.137, 6.8, -16.023], [2.149, 4.469, -15.257], [-2.142, 4.468, -15.256], [0.004, 9.026, -15.274], [0.004, 2.94, -15.276], [0.004, 11.382, -14.302], [0.004, 5.287, -14.304], [-2.158, 8.291, -14.241], [2.165, 8.291, -14.24], [2.181, 7.624, -11.835], [-2.174, 7.624, -11.835], [0.003, 12.192, -11.807], [0.003, 6.17, -11.76], [-2.165, 3.081, -9.718], [2.168, 3.081, -9.718], [0.002, 4.57, -9.69], [0.002, 10.69, -9.671], [2.159, 7.646, -7.569], [-2.157, 7.646, -7.569], [0.001, 6.115, -7.549], [4.32, 6.123, -7.54], [-2.16, 9.162, -5.399], [0.0, 10.689, -5.399], [-2.16, 3.054, -5.399], [0.0, 4.581, -5.399], [-4.319, 6.108, -3.239], [-2.16, 7.635, -3.239], [0.0, 6.108, -3.239], [2.16, 7.635, -3.239], [2.16, 3.054, -1.08], [0.0, 10.689, -1.08], [-2.16, 3.054, -1.08], [0.0, 4.581, -1.08], [-4.319, 6.108, 1.08], [-2.16, 7.635, 1.08], [0.0, 6.108, 1.08], [2.16, 7.635, 1.08], [-2.16, 9.162, 3.239], [0.0, 10.689, 3.239], [-2.16, 3.054, 3.239], [0.0, 4.581, 3.239], [-4.319, 6.108, 5.399], [-2.16, 7.635, 5.399], [0.0, 6.108, 5.399], [2.16, 7.635, 5.399], [0.003, 4.572, 7.522], [2.163, 9.192, 7.534], [-0.005, 10.674, 7.532], [-2.166, 9.178, 7.541], [0.005, 0.066, 9.592], [-0.009, 6.088, 9.642], [2.139, 7.619, 9.648], [-2.143, 7.631, 9.661], [-2.161, 8.305, 12.061], [2.155, 8.321, 12.11], [-0.003, 11.413, 12.128], [-0.002, 5.295, 12.132], [-0.005, 2.941, 13.09], [-0.002, 9.072, 13.092], [-2.176, 4.482, 13.073], [2.17, 4.473, 13.073], [3.185, 6.812, 13.839], [-3.185, 6.814, 13.844], [1.125, 6.819, 13.847], [-1.137, 6.819, 13.852], [-0.002, 4.488, 14.605], [-2.165, 9.14, 14.637], [-0.004, 10.589, 14.637], [2.159, 9.148, 14.659], [2.156, 5.291, 15.534], [-2.162, 5.294, 15.539], [-0.004, 2.207, 15.518], [-0.003, 8.314, 15.525], [2.16, 7.575, 16.436], [-2.166, 7.577, 16.435], [-0.005, 12.153, 16.428], [-0.001, 6.041, 16.426], [-1.074, 9.858, 17.205], [-1.073, 3.751, 17.203], [1.067, 9.858, 17.207], [1.068, 3.75, 17.201], [2.156, 6.036, 18.008], [-2.162, 6.037, 18.003], [-0.004, 1.462, 18.008], [-0.002, 7.568, 18.004], [-2.162, 8.329, 18.895], [2.156, 8.33, 18.897], [-0.002, 11.39, 18.901], [-0.004, 5.282, 18.9], [2.156, 4.51, 19.781], [-2.162, 4.508, 19.787], [-0.003, 9.097, 19.786], [-0.003, 2.99, 19.786], [-1.093, 6.806, 20.592], [3.225, 6.805, 20.595], [1.088, 6.806, 20.595], [-3.231, 6.805, 20.592], [-2.162, 9.1, 21.367], [2.156, 9.097, 21.37], [-0.006, 10.632, 21.364], [0.0, 4.526, 21.364], [-2.163, 5.267, 22.267], [2.156, 5.267, 22.273], [-0.002, 8.349, 22.26], [-0.004, 2.241, 22.259]]}}], "notes_on_the_results": {"notes": ["in cell 2 the two interfaces together are rich in the semiconductor's anions, as the search could choose among a face's endings and add atoms; a real contact with fewer to draw on could have another barrier", "at electron barriers under 0.11 eV the Fermi level is inside r²SCAN's own conduction band, whose electrons may hold the barrier up", "the search could add or remove atoms at the chemical potentials given, as if from a reservoir, and the interface energy includes what that gained; had the two crystals been their only source, with pure elements left over, the same cells would give 1.61 J/m², or less if those elements reacted in turn"]}, "run_times": ["structure search with the learned potential PET-MAD, 3 runs (112 to 181 atoms): 895 to 1,548 s each on 16 vCPUs (AMD EPYC).", "r²SCAN relaxation in our DFT code, 2 runs (112 to 179 atoms): 261 to 969 s each on 16 vCPUs (AMD EPYC).", "r²SCAN single point in our DFT code (179 atoms): 326 s on 60 vCPUs (AMD EPYC).", "r²SCAN single point in our DFT code (112 atoms): 171 s on 16 vCPUs (AMD EPYC)."]}